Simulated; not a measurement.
{"formula": "PrP", "space_group": "Fm-3m", "property": "Seebeck coefficient against doping and temperature", "of": {"carriers": "holes"}, "method": {"name": "Boltzmann equation at a constant relaxation time, on HSE06's bands without spin–orbit coupling, as our own script fitted them to its levels and r²SCAN's", "program": "Our DFT code and BoltzTraP2 26.3.1", "known_error": "In our tests on five undoped semimetals at 300 K, it had the wrong sign in two, and missed the measured coefficients by 8 to 79 μV/K, while it gave another, Fe₂VAl, a false gap of about 1 eV. In later tests with our DFT code on ScAs and WSi₂, whose bands overlap by over 1 eV, it had the right signs, and missed their small coefficients by up to 7 μV/K. Our only test on a doped crystal whose bands overlap by over 0.1 eV in r²SCAN was Cu₃SbSe₄, which is really a semiconductor, and there it missed measured coefficients by up to 370 μV/K. Those tests were with spin–orbit coupling."}, "notes": ["BoltzTraP2 interpolated the bands from 434 k-points that symmetry leaves distinct, and misses further points near the edges by about 2 meV.", "Each mass is that of one parabolic band with as many holes and the same conductivity or Seebeck coefficient. Those are of the holes alone, and count the undoped crystal's own among them.", "While one sign of carrier conducts, the coefficient depends on how the relaxation time changes with energy, and not on its length. The second set of values has scattering in proportion to the density of states, which in doped crystals missed measurements by more, nearly always falling short, and sometimes had the wrong sign. Among undoped semimetals it had the measured sign in CoSi, NbP, NbAs, TaAs and ScAs, but on r²SCAN's bands not in Fe₂VAl.", "Doping only moves the Fermi level in the static crystal's bands, which is crude at 10²¹ per cm³. Phonon drag and polarons are left out, and whether the crystal can be so doped or so heated isn't calculated.", "The remaining notes are on the crystal's structure and ground state.", "Pr is calculated as trivalent, with its 4f electrons held in the core, so their moment and levels are left out. Its PAW file is pslibrary's, regenerated with an added f projector that was set by agreement with VASP."], "caution": "Some of these results are doubtful; see the notes after them.", "structure": {"cell": {"a": 5.943}, "sites": [["Pr", "4a", 0, 0, 0], ["P", "4b", 0.5, 0.5, 0.5]], "relaxed_in": "r²SCAN+rVV10", "starting_structure": "a measured one from the Crystallography Open Database"}, "values": {"net_doping_per_cm3": [1e+18, 1e+19, 1e+20, 1e+21], "seebeck_coefficient_microvolt_per_K": {"300 K": [-3, -2, 1, 20], "600 K": [-6, -5, 2, 41], "900 K": [-8, -7, 3, 61]}, "seebeck_coefficient_with_scattering_by_density_of_states_microvolt_per_K": {"300 K": [-4, -4, -2, 1], "600 K": [-10, -10, -6, 1], "900 K": [-16, -16, -11, 0]}, "conductivity_over_relaxation_time_1e18_per_ohm_m_s": {"300 K": [49, 49, 49, 89], "600 K": [52, 51, 51, 88], "900 K": [55, 55, 55, 90]}, "undoped_seebeck_coefficient_microvolt_per_K": {"300 K": -3, "600 K": -6, "900 K": -8}, "undoped_seebeck_coefficient_with_scattering_by_density_of_states_microvolt_per_K": {"300 K": -4, "600 K": -10, "900 K": -16}, "undoped_conductivity_over_relaxation_time_1e18_per_ohm_m_s": {"300 K": 49, "600 K": 52, "900 K": 55}, "undoped_carriers_of_each_sign_per_cm3": {"300 K": 1.6e+20, "600 K": 1.7e+20, "900 K": 2e+20}, "fermi_level_below_the_valence_band_top_eV": {"300 K": [0.21, 0.22, 0.25, 0.57], "600 K": [0.21, 0.21, 0.25, 0.56], "900 K": [0.21, 0.21, 0.25, 0.55]}, "conductivity_mass_in_electron_masses": {"300 K": [0.22, 0.22, 0.23, 0.32], "600 K": [0.23, 0.23, 0.24, 0.32], "900 K": [0.24, 0.24, 0.25, 0.33]}, "seebeck_mass_in_electron_masses": {"300 K": [0.49, 0.49, 0.5, 0.68], "600 K": [0.5, 0.5, 0.52, 0.73], "900 K": [0.53, 0.54, 0.55, 0.81]}, "highest_power_factor_over_relaxation_time_1e10_W_per_m_K2_s": {"300 K": 3.6, "600 K": 15, "900 K": 33}, "doping_at_that_power_factor_per_cm3": {"300 K": 1e+21, "600 K": 1e+21, "900 K": 1e+21}, "seebeck_coefficient_at_that_power_factor_microvolt_per_K": {"300 K": 20, "600 K": 41, "900 K": 61}, "overlap_of_these_bands_eV": 0.47}, "ground_state": {"method": "r²SCAN+rVV10", "program": "our DFT code", "energy_above_hull_meV_per_atom": 0, "magnetic_order_without_4f_moments": "none"}, "notes_on_the_results": {"notes": ["The bands are r²SCAN's, corrected by a fit to HSE06's own levels at 58 k-points. Near the edges the fit misses a point that is left out of it by about 2 meV, on average.", "The bands have an overlap of 0.47 eV, against an overlap of 0.57 eV in r²SCAN. A narrow gap or an overlap can change much with the method, and these results with it. The 4f electrons of Pr are held in the core. That leaves out their moments, which would scatter the carriers, and their levels, which may lie in the gap and trap them.", "Within 0.3 eV of their top, the valence bands have maxima at Γ (one valley, shared by 3 bands).", "These bands leave out spin–orbit coupling, which our DFT code can't give with the PAW files that we made to hold 4f in the core. It would change the coefficient wherever it splits or moves a band's edge, and may well split the holes', which several bands share. In VASP's r²SCAN, the bands have an overlap of 0.56 eV with it, and an overlap of 0.54 eV without.", "If the real crystal has a gap, even HSE06 may leave it too narrow or closed, since the structure was relaxed without one, which can move the bonds that set it.", "The undoped crystal's own electrons and holes change the coefficient by 10 μV/K or more up to 10²⁰ per cm³ at 300 K, up to 10²⁰ at 600 K and up to 10²⁰ at 900 K, and the second set's often at heavier doping and lower temperature too. Those values, of which some even have their sign reversed, hang on the overlap, and on giving electrons and holes the same relaxation time.", "The undoped values hang on the overlap, and the coefficient above all on the assumption that electrons and holes have the same relaxation time.", "The highest power factor is sought among the dopings of 10¹⁷ to 10²¹ per cm³ that give the coefficient the carriers' own sign, and leave the Fermi level within 0.5 eV of the overlap. At 300, 600 and 900 K it is still rising at one of those limits. At 300, 600 and 900 K its coefficient is under 100 μV/K in size, so the carriers' own conduction of heat would leave a poor thermoelectric."]}, "run_times": {"this_property": ["Our DFT code, r²SCAN single point, 2 runs (2 atoms): 5 s (6×6×6 k-mesh) and 7 s (16×16×16 k-mesh) on 4 vCPUs (Intel Xeon).", "Our DFT code, r²SCAN single point with band energies, 9 runs (2 atoms, 1,024 k-points): from 4 s (bands at 33 k-points) to 8 s (bands at 241 k-points) on 4 vCPUs, summing to 58 s.", "Gaussian-process model of a hybrid's correction to the bands, 3 runs: 2 s each on 4 vCPUs (AMD EPYC), summing to 6 s.", "Our DFT code, HSE06 single point with band energies, 2 runs (2 atoms, 5×5×5 k-mesh, light settings): 36 s (bands at 20 k-points) and 50 s (bands at 28 k-points) on 16 vCPUs (AMD EPYC).", "BoltzTraP2, band interpolation and Boltzmann transport (2 atoms, 4 bands, 434 irreducible k-points): 29 s on 4 vCPUs (AMD EPYC).", "BoltzTraP2, band interpolation and search for valleys (2 atoms, 4 bands, 434 irreducible k-points): 33 s on 4 vCPUs (AMD EPYC).", "Together these used 32 vCPU-minutes."]}}